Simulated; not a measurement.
{"what": "The passage of one Cr atom through monolayer 1H-WSe₂ with one Se vacancy in the upper face.", "series": ["Metals through monolayer 1H-WSe₂ with one Se vacancy in the upper face (the metal changes)", "Cr through openings in monolayer 1H-WSe₂ (the opening changes)", "Cr through sheets with one chalcogen vacancy in the upper face (the sheet changes)"], "method": "Plane-wave PAW DFT in our DFT code, with a smooth cutoff about 480 eV, Gaussian smearing of 0.01 eV, a dipole correction and a search for lower electronic states at each minimum and top. Structures, and every value that names no other method, are from r²SCAN+rVV10 on Γ alone, at its own lattice constant. The values of HSE06+rVV10, rev-vdW-DF2, RPBE are single points at those structures, and not their own minima or saddles. HSE06's rVV10 has our DFT code's own fitted damping. RPBE has no dispersion. Each value under energies includes the change that r²SCAN+rVV10 gave on a Γ-centred 3×3 k-mesh. The periodic cell is neutral, with one guest, and the sheet free-standing, with no substrate, metal film or field. Energies are static, with no zero-point or thermal terms, and with collinear spin and no spin–orbit coupling.", "search": "The learned potential PET-MAD-S 1.6 proposed the structures: it dropped the atom on up to ten spots of each face (or of one, where they're alike) and put it at 16 random places in the sheet, all within 2.5 Å of the defect's middle, and relaxed 14 ways through, of which 3 had their minima relaxed in DFT. The minima and tops given here were then relaxed in r²SCAN+rVV10, with every atom free and the cell fixed, the tops by a climbing elastic band. The atom was also dropped into the widest channel, and straight over the potential's best landing, in r²SCAN+rVV10 itself. The path is the lowest over all those hops, which may be joined through copies by symmetry. Hops that looked far lower than the highest weren't climbed. No path was tried on which the atom stays behind in place of one of the sheet's, so a lower route may exist.", "lab_check": "The barriers are unchecked, as we found no measured one for a metal's passage through a known opening. Against related measurements, mostly on supported sheets or bulk crystals, r²SCAN+rVV10 missed two of our marks. Taking a top under the free atom's energy plus 0.3 eV as passable, it gave 4 of 5 reported outcomes (3 of them inferred with DFT's help), but not the only one that was blocked, Au at bilayer silica. For K on graphene it gave a binding 46% (0.46 eV) stronger, and a height just over 7% lower, than those on graphite, against marks of 25% and 7%. It met our marks on 6 bond lengths in graphene's holes (1.2% off on average; 4 are EXAFS fits of N-doped carbon powders) and on adatoms' sites and magnetism (5 of 6 right, but not Co's site).", "known_errors": "The search can miss a lower path or minimum. A second one, with other random starts and twice the effort, moved 5 of 58 random cases' barriers by over 0.1 eV: one down by 0.4 eV (53%), and four up by 8 to 14%. Another learned potential led DFT to a barrier over 0.1 eV lower in 2 of 27 (by 4 to 5%), and to such a deeper minimum in 1 of 28 (by 7% of its binding). Cells about twice as large moved 10 barriers by 0.05 eV on average (1.5% of their mean, but 45% of the smallest), and their binding energies by up to 7%, though the cases that depend most on the k-mesh weren't among them. In 4 cases VASP, on the same structures, differed by up to 0.02 eV in the barrier (at most 8%) and up to 0.13 eV in the binding energy (29% of that one).", "definitions": "A minimum counts if the guest has pulled none of the sheet's atoms from its place and lies within 3.3 Å of the defect's axis, or else only where no other was found. A landing is the lowest such one that an atom dropped from that side relaxed into, which can lie within the sheet, or at which the proposed paths stopped at over 2.2 Å from the middle on that side, if the way from there has the same top. A barrier is the path's top over that landing, so it leaves out the energy to get away again afterwards. The binding energy is the free atom's and the empty sheet's, less that of the deepest minimum that counts, which needn't lie on the path. A height is over the sheet's middle plane, as that lies about the atom. The solid metal is antiferromagnetic bcc Cr.", "empty_sheet": {"cell": "W27Se53", "unstrained_lattice_constant_A": 3.299, "faces_are_alike": false, "widest_straight_channel_radius_to_the_nuclei_A": 1.81, "cell_moment_muB": {"r²SCAN+rVV10": 0.0, "HSE06+rVV10": 0.0, "rev-vdW-DF2": 0.0, "RPBE": 0.0}, "highest_filled_and_lowest_empty_level_from_the_upper_vacuum_eV": {"r²SCAN+rVV10": [-5.37, -4.03], "HSE06+rVV10": [-5.6, -3.85]}, "about": "This is the lowest form that was found from starts near the plain cut. One whose atoms have hopped to other sites could be lower.", "largest_move_as_the_opening_relaxed_A": 0.21}, "free_atom_moment_muB": {"r²SCAN+rVV10": 6.0, "HSE06+rVV10": 6.0, "rev-vdW-DF2": 6.0, "RPBE": 6.0}, "outcome": "In r²SCAN+rVV10 the cell's moment is 4 μB at the upper landing and 2 at the top, so the barrier assumes that the spin changes freely on the way.", "energies": {"barrier_from_above_eV": {"r²SCAN+rVV10": 3.11, "HSE06+rVV10": 3.77, "rev-vdW-DF2": 2.55, "RPBE": 2.83}, "barrier_from_below_eV": {"r²SCAN+rVV10": 1.47, "HSE06+rVV10": 2.15, "rev-vdW-DF2": 0.83, "RPBE": 1.21}, "binding_energy_eV": {"r²SCAN+rVV10": 2.7, "HSE06+rVV10": 2.73, "rev-vdW-DF2": 2.72, "RPBE": 2.11}, "top_over_the_free_atom_eV": {"r²SCAN+rVV10": 0.41, "HSE06+rVV10": 1.04, "rev-vdW-DF2": -0.17, "RPBE": 0.72}, "deepest_minimum_over_the_solid_metal_eV": {"r²SCAN+rVV10": 1.04}, "top_over_the_solid_metal_eV": {"r²SCAN+rVV10": 4.15}, "deepest_minimum_over_an_adatom_on_the_perfect_sheet_eV": {"r²SCAN+rVV10": -1.82, "HSE06+rVV10": -1.97, "rev-vdW-DF2": -1.84, "RPBE": -1.7}, "top_over_an_adatom_on_the_perfect_sheet_eV": {"r²SCAN+rVV10": 1.29, "HSE06+rVV10": 1.8, "rev-vdW-DF2": 0.71, "RPBE": 1.12}}, "agreement": {"barrier_from_above": "The 4 functionals span 1.22 eV (39% of r²SCAN+rVV10's value), and agree on the sign.", "binding_energy": "The 4 functionals span 0.62 eV (23% of r²SCAN+rVV10's value), and agree on the sign.", "top_over_the_free_atom": "The 4 functionals span 1.21 eV (295% of r²SCAN+rVV10's value), and differ in sign."}, "rates": {"about": "log₁₀ of the passages a second of an atom at the upper landing, by Arrhenius's law with an assumed, and not calculated, attempt frequency of 10¹³ per second. It leaves out getting away on the far side, and the atom's leaving by easier ways.", "at_100_C": {"r²SCAN+rVV10": -29.0, "HSE06+rVV10": -37.9, "rev-vdW-DF2": -21.4, "RPBE": -25.2, "spread_in_decades": 16.5}, "at_400_C": {"r²SCAN+rVV10": -10.3, "HSE06+rVV10": -15.2, "rev-vdW-DF2": -6.1, "RPBE": -8.2, "spread_in_decades": 9.1}}, "landing_from_above": {"height_A": 2.04, "nearest_neighbours_A": {"W": [2.71, 2.71, 2.84]}, "guest_hirshfeld_moment_muB": 4.02, "guest_bader_charge_e": 0.66, "largest_move_of_a_sheet_atom_A": 0.12, "cell_moment_muB": {"r²SCAN+rVV10": 4.0, "HSE06+rVV10": 4.0, "rev-vdW-DF2": 4.0, "RPBE": 4.0}, "highest_filled_and_lowest_empty_level_from_the_upper_vacuum_eV": {"r²SCAN+rVV10": [-4.77, -4.2], "HSE06+rVV10": [-5.01, -4.0]}}, "landing_from_below": {"height_A": -3.25, "nearest_neighbours_A": {"Se": [2.52, 2.54, 2.54], "W": [3.2]}, "guest_hirshfeld_moment_muB": 4.61, "guest_bader_charge_e": 0.73, "largest_move_of_a_sheet_atom_A": 0.12, "cell_moment_muB": {"r²SCAN+rVV10": 6.0, "HSE06+rVV10": 6.0, "rev-vdW-DF2": 6.0, "RPBE": 6.0}, "highest_filled_and_lowest_empty_level_from_the_upper_vacuum_eV": {"r²SCAN+rVV10": [-4.54, -4.04], "HSE06+rVV10": [-4.79, -3.82]}}, "top_of_the_path": {"height_A": -0.93, "nearest_neighbours_A": {"Se": [2.31, 2.35, 2.48, 2.65], "W": [2.36, 2.69, 2.81]}, "guest_hirshfeld_moment_muB": 2.02, "guest_bader_charge_e": 0.84, "sheet_bonds_opened": ["Se–W from 2.52 to 4.46 Å"], "sheet_bonds_made": ["Se–W from 4.02 to 2.89 Å"], "largest_move_of_a_sheet_atom_A": 1.17, "cell_moment_muB": {"r²SCAN+rVV10": 2.0, "HSE06+rVV10": 2.0, "rev-vdW-DF2": 2.0, "RPBE": 2.0}, "highest_filled_and_lowest_empty_level_from_the_upper_vacuum_eV": {"r²SCAN+rVV10": [-5.01, -4.58], "HSE06+rVV10": [-5.27, -4.5]}, "energy_of_bending_the_sheet_alone_eV": 4.71}, "path": {"about": "From above to below, in r²SCAN+rVV10, without the finer mesh. Energies count from the landing from above, and the images' include the smearing's entropy.", "steps": [{"minimum_eV": 0.0, "height_A": 2.04, "nearest_neighbours_A": {"W": [2.71, 2.71, 2.84]}}, {"hop": "climbed", "top_eV": 2.57, "images_height_A": [2.04, 1.8, 1.32, 0.86, 0.49, 0.11], "images_eV": [0.0, 0.25, 1.06, 1.82, 2.57, 2.22], "images_cell_moment_muB": [4.0, 4.0, 2.0, 0.0, 0.0, 0.0]}, {"minimum_eV": 2.22, "height_A": 0.11, "nearest_neighbours_A": {"W": [2.27, 2.28, 2.4], "Se": [2.41, 2.46, 2.46, 2.63, 2.63]}}, {"hop": "climbed", "top_eV": 2.8, "images_height_A": [0.11, -0.01, -0.19, -0.27, -0.32], "images_eV": [2.22, 2.42, 2.8, 2.61, 2.52], "images_cell_moment_muB": [0, 0, 0, 0, 0]}, {"minimum_eV": 2.52, "height_A": -0.32, "nearest_neighbours_A": {"W": [2.26, 2.37, 2.38], "Se": [2.39, 2.42, 2.46, 2.49, 2.58]}}, {"hop": "climbed", "top_eV": "at one of its ends", "images_height_A": [-0.32, -0.36, -0.46, -0.59, -0.71], "images_eV": [2.52, 2.54, 2.68, 2.89, 2.94], "images_cell_moment_muB": [0.0, 0.0, 0.0, 0.0, 0.0]}, {"minimum_eV": 2.94, "height_A": -0.71, "nearest_neighbours_A": {"W": [2.3, 2.48, 2.56], "Se": [2.32, 2.38, 2.47, 2.53]}}, {"hop": "climbed", "top_eV": 3.07, "images_height_A": [-0.71, -0.93, -0.74, -0.39, -0.43], "images_eV": [2.94, 3.07, 2.74, 2.21, 2.04], "images_cell_moment_muB": [0.0, 2.0, 2.0, 0.0, 2.0]}, {"minimum_eV": 2.04, "height_A": -0.43, "nearest_neighbours_A": {"Se": [2.37, 2.37, 2.54, 2.54, 2.56], "W": [2.4, 2.88, 2.88]}}, {"hop": "climbed", "top_eV": 2.93, "images_height_A": [-0.43, -1.02, -1.54, -2.43, -2.95, -3.25], "images_eV": [2.04, 2.45, 2.25, 2.93, 1.8, 1.64], "images_cell_moment_muB": [2.0, 2.0, 2.0, 2.0, 4.0, 6.0], "its_dips_relaxed": [{"minimum_eV": 2.24, "height_A": -1.48, "nearest_neighbours_A": {"W": [2.21, 3.19, 3.19], "Se": [2.27, 2.27, 2.44]}}]}, {"minimum_eV": 1.64, "height_A": -3.25, "nearest_neighbours_A": {"Se": [2.52, 2.54, 2.54], "W": [3.2]}}], "crosses_this_far_from_the_axis_A": 1.8, "higher_paths_tops_eV": [3.34, 3.38]}, "structures": {"about": "Cartesian positions in Å, from r²SCAN+rVV10, of the guest and of 24 of the sheet's atoms about its way.", "cell": [[14.846, 8.572, 0.0], [-14.846, 8.572, 0.0], [0.0, 0.0, 17.0]], "empty": ["W 3.27 -1.89 -0.04", "W 1.53 0.88 -0.10", "Se 3.18 0.00 1.62", "Se 3.28 0.02 -1.70", "W 4.92 0.96 0.00", "W -1.53 0.88 -0.10", "Se 0.00 0.00 -1.87", "W -3.29 3.78 0.00", "Se -1.59 2.75 1.62", "Se -1.66 2.83 -1.70", "W 0.00 3.77 -0.04", "Se 1.59 2.75 1.62", "Se 1.66 2.83 -1.70", "Se 0.00 5.66 1.66", "W 3.29 3.78 0.00", "Se 4.93 2.85 1.68", "W -3.27 -1.89 -0.04", "Se -1.59 -2.75 1.62", "Se -1.62 -2.85 -1.70", "W 0.00 -1.77 -0.10", "Se 1.59 -2.75 1.62", "Se 1.62 -2.85 -1.70", "Se -3.18 0.00 1.62", "Se -3.28 0.02 -1.70"], "landing_from_above": ["Cr 0.00 0.24 1.92", "W 3.29 -1.88 -0.04", "W 1.65 0.89 -0.12", "Se 3.23 -0.01 1.63", "Se 3.34 -0.01 -1.74", "W 4.94 0.95 -0.01", "W -1.65 0.89 -0.12", "Se 0.00 0.02 -1.81", "W -3.29 3.79 0.00", "Se -1.61 2.75 1.62", "Se -1.66 2.87 -1.71", "W 0.00 3.78 -0.03", "Se 1.61 2.75 1.62", "Se 1.66 2.87 -1.71", "Se 0.00 5.67 1.67", "W 3.29 3.79 0.00", "Se 4.94 2.84 1.67", "W -3.29 -1.88 -0.04", "Se -1.61 -2.75 1.63", "Se -1.63 -2.85 -1.69", "W 0.00 -1.79 -0.07", "Se 1.61 -2.75 1.63", "Se 1.63 -2.85 -1.69", "Se -3.23 -0.01 1.63", "Se -3.34 -0.01 -1.74"], "landing_from_below": ["Cr 1.72 0.99 -3.39", "W 3.26 -1.90 -0.05", "W 1.60 0.92 -0.18", "Se 3.18 0.02 1.57", "Se 3.38 -0.03 -1.76", "W 4.94 0.97 -0.02", "W -1.56 0.85 -0.10", "Se -0.04 -0.03 -1.90", "W -3.29 3.79 0.01", "Se -1.59 2.73 1.61", "Se -1.68 2.83 -1.70", "W -0.01 3.77 -0.05", "Se 1.61 2.74 1.57", "Se 1.67 2.94 -1.76", "Se 0.00 5.65 1.66", "W 3.31 3.80 -0.02", "Se 4.93 2.85 1.67", "W -3.28 -1.89 -0.03", "Se -1.60 -2.75 1.63", "Se -1.64 -2.87 -1.70", "W -0.05 -1.78 -0.10", "Se 1.57 -2.74 1.61", "Se 1.61 -2.86 -1.70", "Se -3.18 -0.01 1.63", "Se -3.31 0.02 -1.70"], "top_of_the_path": ["Cr 0.92 1.62 -1.05", "W 3.38 -1.93 0.07", "W 1.31 -0.07 0.54", "Se 3.41 -0.05 1.89", "Se 3.08 0.14 -1.41", "W 4.95 1.02 0.05", "W -1.62 0.77 -0.17", "Se -0.15 -0.30 -1.89", "W -3.23 3.78 -0.07", "Se -1.48 2.76 1.46", "Se -1.57 2.79 -1.81", "W 0.03 4.02 -0.23", "Se 1.60 2.62 1.11", "Se 1.78 3.45 -2.16", "Se 0.02 5.72 1.62", "W 3.38 3.91 -0.14", "Se 4.90 2.93 1.66", "W -3.29 -1.93 -0.04", "Se -1.72 -2.88 1.70", "Se -1.77 -3.00 -1.77", "W -0.19 -2.05 -0.08", "Se 1.56 -2.71 1.69", "Se 1.68 -2.90 -1.62", "Se -3.18 -0.02 1.62", "Se -3.35 -0.04 -1.75"]}, "run_times": ["relaxation with r²SCAN+rVV10 in our DFT code (3 atoms): 8 s on 8 vCPUs (AMD EPYC).", "starting structures, relaxed by the learned potential PET-MAD-S 1.6 (80 atoms): 46 s on 4 vCPUs (AMD EPYC).", "r²SCAN+rVV10 relaxations in our DFT code, with searches for lower electronic states, 32 runs (80 to 81 atoms): 137 to 1,587 s each on 16 vCPUs (AMD EPYC, Intel Xeon).", "a search for resting places and paths, by the learned potential PET-MAD-S 1.6 (81 atoms): 1,788 s on 8 vCPUs (AMD EPYC).", "r²SCAN+rVV10 climbing elastic band in our DFT code, with a search for lower electronic states at its top, 8 runs (81 atoms): 720 to 3,485 s each on 16 vCPUs (AMD EPYC, Intel Xeon).", "single points in our DFT code, with searches for lower electronic states, by r²SCAN+rVV10, rev-vdW-DF2, RPBE, 5 runs (1 to 81 atoms): 35 to 897 s each on 16 vCPUs (AMD EPYC).", "HSE06+rVV10 single point in our DFT code, started from r²SCAN+rVV10's, with searches for lower electronic states, 5 runs (1 to 81 atoms): 17 to 59 s each on one H200.", "single points in our DFT code, with searches for lower electronic states, by r²SCAN+rVV10 (80 atoms): 586 s on 16 vCPUs (AMD EPYC).", "r²SCAN+rVV10 relaxation of the solid metal in our DFT code (2 atoms): 10 s on 8 vCPUs (AMD EPYC)."]}